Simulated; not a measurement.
{"series": "Guests put into the same voids of amorphous Ta₃₆Si₁₄N₅₀, in which only the guest changes", "guest": "Y", "host": "amorphous Ta₃₆Si₁₄N₅₀", "what": "One extra Y atom, put in turn into each cell's roomiest void and the roomiest that lies 4.5 Å or more from that, and the lowest way that was found out of the place in which it comes to rest. That can be the site of a host atom, which it has pushed away. These are single hops, often uphill or with neighbours moving too, and not a path across the film.", "method": "Plane-wave PAW DFT in our DFT code, in neutral cells at the host's own lattice, with a Gaussian smearing of 0.1 eV and no vibrational terms. r²SCAN relaxed the atoms to about 0.025 eV/Å, and ran climbing-image elastic bands to 0.06, at the one k-point (¼, ¼, ¼) and without the program's default test that a top has only one unstable direction. Its energies are single points with a search for lower electronic states, on a shifted 2×2×2 mesh, with a smooth cutoff centred on 510 eV, and are extrapolated to no smearing. PBEsol and RPBE have the same structures, scaled to the host's volume in that functional, with no relaxation or search of their own, so a very low barrier can come out negative. They start from r²SCAN's state, or for a foreign guest from V to Ni afresh, with a moment on it.", "search": "The learned potential PET-MAD-S 1.6 let the guest fall, up to six times, to any lower state that it found within 2 Å or behind a barrier under 0.3 eV. It then pulled it in up to 16 directions until it rested in a well 2 Å or more away, and relaxed up to six of those paths. r²SCAN ran up to four of the lowest. From r²SCAN's start, another learned potential then made bands to up to 32 points around the guest, and r²SCAN ran up to three of the lowest. Where r²SCAN met a lower start, both searches proposed again from there, for up to six rounds in all. r²SCAN's lowest band from the last start that moves the guest 1.8 Å or more is given, with any that ends in a well preferred.", "definitions": "The solution energy is the cell's with the guest, less the host's and that of an atom of the guest's element. Where the host relaxed to a lower state once the guest was taken out, that state is the reference (host_settled_by_eV). The barrier is the path's top over its start, and the top over the element is the sum of those two. Any settling of the glass along the path counts in its top and end. Where the guest's resting place includes the chief moves of a still lower state, which the same cell reached once a guest was taken out in another run, that one is the reference (host_settled_in_another_run_by_eV). An element's reference is its crystal, relaxed in each functional: hexagonal close-packed Y (μB an atom: 0.7 in r²SCAN, though the real metal is no magnet). A rate is (kT/h) exp(−barrier/kT), with that prefactor assumed, for a guest that is already at the start. It ignores the hop back, and so is no rate of diffusion. Neighbours lie within 0.45 Å of the sum of the two covalent radii. Charges and volumes are Bader's, and are null where the program warned of unstable basins at or beside the guest, and for Be, whose charges proved erratic. Moments are Hirshfeld's, and in a host that is otherwise no magnet a small one on the cell alone may be an artefact. atoms_near lists those within 3.6 Å of the guest, by their x, y and z from it in Å. band is at the one k-point, and gives each image's distance of the guest from its start in Å, and its energy in eV. Of the other bands, an unfinished one was usually stopped as too high, so its top is no saddle, and one to no well ends under 0.05 eV below its top. band's_warnings are the program's own codes. estimated_change_at_a_relaxed_volume_eV comes from the pressures and the bulk modulus, and isn't included in any value.", "lab_check": "This missed its check. It rests on three loose measurements of Cu's activation energy, with a mark of 25% on average. The last probably includes the energy of solution, and our mean top over the element is 58% under it. We found no value that we could use for amorphous Ta–N, Ta–Si–N, Ti–Si–N, W–N or a carbide. In 32 scored cases in metallic glasses the same barrier was on average 53% off, and too low in all. So these single hops' barriers and rates shouldn't be taken for those of long-range diffusion. No solution energy was checked.", "known_errors": "Sites differ, so in nitrides and carbides a case's mean solution energy has a standard error of about 0.24 eV (34% of its typical size), and its mean barrier one of 0.23 eV (18%). In other hosts those are 0.16 eV (26%) and 0.18 eV (16%). A missed path leaves a barrier too high, and a missed site leaves a solution energy too high and usually its barrier too low. A settling of the glass that no run exposed counts as binding, and leaves a solution energy too low. The later rounds of the search lowered the first round's top by over 0.1 eV in 161 of 791 voids. In 5% of hops the motion across the top is chiefly the host's, so the barrier of the guest's own step may differ. In 15 cases, a search twice as hard from another seed moved 90 solution energies by a mean of 0.24 eV (31% of their mean size): 22 down and 14 up by over 0.1 eV, and at worst by 2.0. It moved 88 barriers by a mean of 0.29 eV (22% of their mean size): 22 down and 24 up by over 0.1 eV, and at worst by 2.5. It moved those 15 cases' mean barriers by a mean of 0.16 eV (12% of their mean size). Going from the one k-point to the mesh moved 1309 barriers of voids and vacancies by a mean of 0.05 eV (5% of their mean size), and a 3×3×3 mesh then moved 16 voids' barriers by a mean of 0.02 eV (1% of their mean size). VASP's r²SCAN, on the same structures, differed from 23 barriers by a mean of 0.005 eV (0.5% of their mean size). The test of a top's order left 13 voids' barriers unchanged, 12 of them in metallic glasses. Three more, in trial cells of nitrides, gave no comparison, as the repeat found a lower start. No larger cell was tried.", "the_host": {"cells": "3 periodic cells with no surface, chosen from four or five for a low energy and no strong Bragg peak, though so small a cell can be partly ordered or demixed. Learned potentials quenched them from the melt (NEP89, under 1 GPa, at about 500 K/ps; PET-MAD-S 1.6 at about 200 K/ps), with springs to keep hot anions from pairing. The learned PET-MAD-S 1.6 annealed each briefly and kept whichever of 320 or more local disturbances, swaps of unlike atoms among them, lowered it, and r²SCAN relaxed it to about zero stress. Such a glass can still settle further, and a deposited film can be more porous, less pure or crystalline.", "atoms_in_a_cell": {"N": 56, "Si": 16, "Ta": 40}, "in_r²SCAN_without_spin": {"density_g_cm3": 10.23, "one_cell's_rough_bulk_modulus_GPa": 190, "states_at_the_Fermi_level_per_eV_and_atom": 0.2}}, "over_the_voids": {"solution_energy_eV": {"count": 6, "mean": {"r²SCAN": -1.99, "PBEsol": -2.34, "RPBE": -1.63}, "r²SCAN's_range": [-2.57, -1.37], "r²SCAN's_standard_error": 0.18, "methods'_agreement_beyond_0.05_eV": {"on_each_member's_sign": {"agree": 6, "disagree": 0}, "on_each_pair's_order": {"agree": 12, "disagree": 3}}}, "barrier_eV": {"count": 6, "mean": {"r²SCAN": 2.66, "PBEsol": 2.58, "RPBE": 2.38}, "r²SCAN's_range": [4.23], "r²SCAN's_standard_error": 0.45, "methods'_agreement_beyond_0.05_eV": {"on_each_member's_sign": {"agree": 6, "disagree": 0}, "on_each_pair's_order": {"agree": 13, "disagree": 1, "too_close_to_tell": 1}}}, "top_over_the_element_eV": {"count": 6, "mean": {"r²SCAN": 0.67, "PBEsol": 0.23, "RPBE": 0.75}, "r²SCAN's_range": [-0.96, 2.38], "r²SCAN's_standard_error": 0.56, "methods'_agreement_beyond_0.05_eV": {"on_each_member's_sign": {"agree": 5, "disagree": 1}, "on_each_pair's_order": {"agree": 14, "disagree": 1}}}}, "voids": [{"cell": 1, "doubts": ["Some of these results are doubtful; see the notes after them."], "barrier_eV": {"PBEsol": 1.38, "RPBE": 1.19}, "end_over_start_eV": {"PBEsol": 1.01, "RPBE": 0.87}, "log10_of_the_hop's_rate_per_s": {"100 °C": {"r²SCAN": -5.3, "PBEsol": -5.7, "RPBE": -3.1, "spread": 2.6}, "400 °C": {"r²SCAN": 3.0, "PBEsol": 2.8, "RPBE": 4.3, "spread": 1.5}}, "host_settled_by_eV": {"r²SCAN": 0.54}, "in_r²SCAN": {"start's_distance_from_the_void_Å": 0.6, "at_the_start": {"neighbours": {"N": {"count": 6, "shortest_Å": 2.22, "mean_Å": 2.5}, "Si": {"count": 3, "shortest_Å": 2.82, "mean_Å": 2.93}, "Ta": {"count": 7, "shortest_Å": 2.94, "mean_Å": 3.48}}, "charge_e": 1.95, "volume_Å³": 13.5, "moment_μB": 0.0, "atoms_near": "N 0.87 -1.83 -0.90; N 0.30 1.56 1.62; N -1.69 -0.31 -1.73; N -2.15 0.45 1.29; N 0.91 0.66 -2.31; Si 1.90 -0.81 -1.92; Ta -2.43 1.44 -0.83; N -0.46 -1.56 2.47; Si -2.01 -1.18 1.85; Si -1.37 1.88 1.86; N -2.58 -1.96 0.34; Ta -1.54 -2.25 -1.79; N 3.00 -0.32 1.55; Ta 1.83 0.68 2.77; N 3.20 0.07 -1.21; Ta 1.59 2.98 0.99; Si 1.52 -3.22 -0.15"}, "host_atoms_displaced_over_1_Å_at_the_start": {"N": 2}, "rise_in_the_cell's_pressure_on_insertion_GPa": 1.27, "estimated_change_at_a_relaxed_volume_eV": {"solution_energy": 0.0, "barrier": -0.05}, "at_the_top": {"neighbours": {"N": {"count": 7, "shortest_Å": 2.14, "mean_Å": 2.57}, "Si": {"count": 2, "shortest_Å": 2.75, "mean_Å": 3.0}, "Ta": {"count": 6, "shortest_Å": 2.8, "mean_Å": 3.34}}, "charge_e": 1.96, "volume_Å³": 13.3, "moment_μB": 0.0, "atoms_near": "N -0.38 -2.04 -0.54; N -2.10 -0.02 0.63; N 1.65 1.54 -0.41; N 2.49 -0.83 0.77; Si -0.06 -1.58 -2.25; N -0.78 -0.07 -2.66; Ta 0.41 2.66 0.80; N 1.64 -1.45 -1.96; N 1.18 1.33 2.35; Ta -2.05 -2.07 1.12; Ta 2.96 -0.08 -0.98; Si 2.48 0.29 2.09; N -0.78 -1.48 2.84; N -1.12 2.23 2.29; Ta 1.86 -2.88 -0.24; N -1.15 3.23 -0.42; Si -3.50 0.49 -0.18; Ta -2.12 0.25 2.84"}, "moving_most_across_the_top": "the guest", "at_the_end": {"neighbours": {"N": {"count": 6, "shortest_Å": 2.22, "mean_Å": 2.39}, "Si": {"count": 2, "shortest_Å": 2.84, "mean_Å": 3.0}, "Ta": {"count": 6, "shortest_Å": 2.84, "mean_Å": 3.21}}, "charge_e": 1.92, "volume_Å³": 12.7, "moment_μB": 0.0}, "jump_Å": 3.75, "neighbours_left_behind": 14, "other_atoms_that_moved_over_1_Å": [], "band": [[0.0, 0.0], [0.6, 0.11], [1.2, 0.24], [1.7, 0.45], [2.4, 0.91], [3.0, 1.33], [3.5, 1.1], [3.8, 0.96]], "other_bands'_tops_eV": ["1.50", "3.45 (unfinished)", "6.24 (unfinished)", "2.08 (unfinished)"], "moved_with_spin": false, "rise_in_the_cell's_pressure_from_start_to_top_GPa": 0.94}, "notes_on_the_results": {"doubts": ["The host settled by 0.5 eV around this guest, so its cell is no longer quite the one that other guests met."]}}, {"cell": 1, "solution_energy_eV": {"r²SCAN": -2.57, "PBEsol": -2.78, "RPBE": -2.09}, "barrier_eV": {"r²SCAN": 2.79, "PBEsol": 2.62, "RPBE": 2.47}, "top_over_the_element_eV": {"r²SCAN": 0.22, "PBEsol": -0.16, "RPBE": 0.38}, "end_over_start_eV": {"r²SCAN": 2.61, "PBEsol": 2.33, "RPBE": 2.21}, "log10_of_the_hop's_rate_per_s": {"100 °C": {"r²SCAN": -24.7, "PBEsol": -22.5, "RPBE": -20.5, "spread": 4.2}, "400 °C": {"r²SCAN": -7.7, "PBEsol": -6.5, "RPBE": -5.3, "spread": 2.4}}, "in_r²SCAN": {"start's_distance_from_the_void_Å": 0.9, "at_the_start": {"neighbours": {"N": {"count": 6, "shortest_Å": 2.18, "mean_Å": 2.38}, "Si": {"count": 3, "shortest_Å": 2.97, "mean_Å": 3.11}, "Ta": {"count": 9, "shortest_Å": 3.09, "mean_Å": 3.61}}, "charge_e": 2.03, "volume_Å³": 12.8, "moment_μB": 0.0, "atoms_near": "N 1.42 0.64 -1.52; N -1.27 1.63 0.97; N -2.18 -0.27 -0.64; N 0.88 -2.11 -0.58; N 1.44 -0.77 1.81; N -1.12 -1.50 2.02; Si -2.78 0.92 0.47; Si 0.84 2.31 -1.77; Ta 0.59 -2.72 1.33; Ta -0.06 -0.16 3.23; N 2.60 1.82 1.04; Si 2.49 0.53 2.17; Ta 0.28 -2.28 -2.47"}, "host_atoms_displaced_over_1_Å_at_the_start": {"Ta": 2}, "rise_in_the_cell's_pressure_on_insertion_GPa": 1.28, "estimated_change_at_a_relaxed_volume_eV": {"solution_energy": -0.07, "barrier": -0.14}, "at_the_top": {"neighbours": {"N": {"count": 5, "shortest_Å": 2.14, "mean_Å": 2.34}, "Si": {"count": 2, "shortest_Å": 2.99, "mean_Å": 3.07}, "Ta": {"count": 6, "shortest_Å": 2.84, "mean_Å": 3.34}}, "charge_e": 1.95, "volume_Å³": 13.5, "moment_μB": 0.0}, "moving_most_across_the_top": "the guest", "at_the_end": {"neighbours": {"N": {"count": 6, "shortest_Å": 2.17, "mean_Å": 2.34}, "Si": {"count": 2, "shortest_Å": 2.87, "mean_Å": 3.1}, "Ta": {"count": 6, "shortest_Å": 2.82, "mean_Å": 3.23}}, "charge_e": 1.91, "volume_Å³": 12.5, "moment_μB": 0.0}, "jump_Å": 2.43, "neighbours_left_behind": 10, "other_atoms_that_moved_over_1_Å": [], "band": [[0.0, 0.0], [0.3, 0.11], [0.7, 0.62], [1.3, 1.87], [1.9, 2.8], [2.1, 2.72], [2.4, 2.59]], "other_bands'_tops_eV": ["2.80", "3.64 (unfinished)"], "moved_with_spin": false, "rise_in_the_cell's_pressure_from_start_to_top_GPa": 1.23}}, {"cell": 2, "doubts": ["Some of these results are doubtful; see the notes after them."], "solution_energy_eV": {"r²SCAN": -2.46, "PBEsol": -2.87, "RPBE": -1.98}, "barrier_eV": {"r²SCAN": 1.49, "PBEsol": 1.48, "RPBE": 1.21}, "top_over_the_element_eV": {"r²SCAN": -0.96, "PBEsol": -1.39, "RPBE": -0.77}, "end_over_start_eV": {"r²SCAN": -0.2, "PBEsol": -0.01, "RPBE": -0.23}, "log10_of_the_hop's_rate_per_s": {"100 °C": {"r²SCAN": -7.3, "PBEsol": -7.1, "RPBE": -3.4, "spread": 3.9}, "400 °C": {"r²SCAN": 2.0, "PBEsol": 2.1, "RPBE": 4.1, "spread": 2.1}}, "host_settled_by_eV": {"r²SCAN": 0.38}, "in_r²SCAN": {"start's_distance_from_the_void_Å": 0.8, "at_the_start": {"neighbours": {"N": {"count": 6, "shortest_Å": 2.22, "mean_Å": 2.39}, "Si": {"count": 2, "shortest_Å": 2.92, "mean_Å": 3.15}, "Ta": {"count": 9, "shortest_Å": 3.04, "mean_Å": 3.32}}, "charge_e": 1.9, "volume_Å³": 12.7, "moment_μB": 0.0, "atoms_near": "N 1.30 -1.12 1.41; N 2.13 0.57 -0.86; N -0.46 1.31 1.96; N -1.43 -1.88 0.56; N -2.20 1.05 -0.05; N -0.14 1.72 -1.80; Si -1.54 2.29 0.96; Ta -2.02 0.76 -2.14; Ta 2.93 0.21 1.09; Ta 0.77 0.06 3.09; Ta 1.31 0.37 -2.89; Ta -0.05 -2.55 1.93; Ta 1.18 2.99 -0.84; Si 1.22 -2.17 -2.27; Ta -3.07 -0.66 1.46; Si 3.19 -1.00 -1.31; N -0.63 -0.20 -3.53"}, "host_atoms_displaced_over_1_Å_at_the_start": {"Si": 1}, "rise_in_the_cell's_pressure_on_insertion_GPa": 1.12, "estimated_change_at_a_relaxed_volume_eV": {"solution_energy": -0.04, "barrier": -0.05}, "at_the_top": {"neighbours": {"N": {"count": 5, "shortest_Å": 2.27, "mean_Å": 2.45}, "Si": {"count": 3, "shortest_Å": 2.86, "mean_Å": 3.01}, "Ta": {"count": 7, "shortest_Å": 3.05, "mean_Å": 3.38}}, "charge_e": 1.91, "volume_Å³": 13.7, "moment_μB": 0.0}, "moving_most_across_the_top": "N, 3.7 Å from the guest", "at_the_end": {"neighbours": {"N": {"count": 6, "shortest_Å": 2.33, "mean_Å": 2.44}, "Si": {"count": 3, "shortest_Å": 2.81, "mean_Å": 3.05}, "Ta": {"count": 9, "shortest_Å": 3.04, "mean_Å": 3.54}}, "charge_e": null, "moment_μB": 0.0}, "jump_Å": 2.14, "neighbours_left_behind": 8, "other_atoms_that_moved_over_1_Å": ["N 1.8", "Si 1.6", "Ta 1.1"], "band": [[0.0, 0.0], [0.2, 0.43], [0.7, 0.85], [1.2, 1.19], [1.7, 1.18], [1.7, 1.56], [1.8, 1.42], [2.1, 1.13], [2.2, 0.97], [2.1, 0.01], [2.1, -0.29]], "other_bands'_tops_eV": ["6.06 (unfinished)"], "moved_with_spin": false, "rise_in_the_cell's_pressure_from_start_to_top_GPa": 0.7}, "notes_on_the_results": {"doubts": ["The motion across the top is chiefly that of other atoms, so the barrier of the hopping atom's own step may differ.", "The host settled by 0.4 eV around this guest, so its cell is no longer quite the one that other guests met."]}}, {"cell": 2, "solution_energy_eV": {"r²SCAN": -1.37, "PBEsol": -1.56, "RPBE": -0.95}, "barrier_eV": {"r²SCAN": 3.41, "PBEsol": 3.27, "RPBE": 3.07}, "top_over_the_element_eV": {"r²SCAN": 2.04, "PBEsol": 1.71, "RPBE": 2.13}, "end_over_start_eV": {"r²SCAN": 2.99, "PBEsol": 3.25, "RPBE": 2.76}, "log10_of_the_hop's_rate_per_s": {"100 °C": {"r²SCAN": -33.2, "PBEsol": -31.3, "RPBE": -28.6, "spread": 4.6}, "400 °C": {"r²SCAN": -12.4, "PBEsol": -11.3, "RPBE": -9.8, "spread": 2.6}}, "host_settled_in_another_run_by_eV": {"r²SCAN": 1.14}, "in_r²SCAN": {"start's_distance_from_the_void_Å": 0.5, "at_the_start": {"neighbours": {"N": {"count": 8, "shortest_Å": 2.26, "mean_Å": 2.55}, "Si": {"count": 3, "shortest_Å": 2.9, "mean_Å": 3.06}, "Ta": {"count": 7, "shortest_Å": 3.05, "mean_Å": 3.23}}, "charge_e": 1.9, "volume_Å³": 12.3, "moment_μB": 0.0, "atoms_near": "N -1.16 -1.76 -0.80; N 0.60 0.40 2.20; N 1.20 -1.89 0.60; N -0.78 2.05 -0.81; N 1.13 -0.67 -2.00; N 1.76 2.01 0.46; Si -0.42 -1.27 -2.57; N -1.48 -1.70 1.96; Ta 2.59 0.49 1.54; N -1.72 -0.04 -2.52; Ta -0.48 -2.94 0.74; Si -2.12 2.30 0.29; Ta -1.46 0.19 2.78; Si -1.28 1.59 -2.41; Ta 2.59 -1.69 -0.79; N -1.47 2.12 1.90; Ta -3.08 -1.01 -0.68; Ta 1.26 2.74 -1.41; Ta 0.46 2.78 2.10"}, "host_atoms_displaced_over_1_Å_at_the_start": {"N": 2, "Si": 1, "Ta": 1}, "rise_in_the_cell's_pressure_on_insertion_GPa": 1.96, "estimated_change_at_a_relaxed_volume_eV": {"solution_energy": -0.05, "barrier": -0.02}, "at_the_top": {"neighbours": {"N": {"count": 6, "shortest_Å": 2.11, "mean_Å": 2.42}, "Si": {"count": 4, "shortest_Å": 2.73, "mean_Å": 3.05}, "Ta": {"count": 7, "shortest_Å": 2.99, "mean_Å": 3.44}}, "charge_e": 1.96, "volume_Å³": 12.7, "moment_μB": 0.0, "atoms_near": "N 0.69 -1.72 -1.00; N -1.56 1.66 -0.02; N 0.40 -1.39 1.90; N 1.08 2.20 -0.61; N 0.20 0.32 -2.53; N -2.36 -0.92 0.71; Si -0.25 2.68 0.44; Ta 0.40 0.51 2.92; Si 0.63 1.92 -2.28; Si 1.44 -0.93 -2.54; N -2.39 -0.04 -1.96; Ta 1.49 -2.67 0.67; Ta -2.24 -1.99 -1.06; N 0.31 2.48 2.07; N -1.60 0.52 2.86; N 2.34 0.75 2.24; Si -2.71 1.53 -1.32; Ta -1.71 -1.54 2.56; N 3.09 -1.40 0.70"}, "moving_most_across_the_top": "the guest", "at_the_end": {"neighbours": {"N": {"count": 7, "shortest_Å": 2.28, "mean_Å": 2.51}, "Si": {"count": 4, "shortest_Å": 2.91, "mean_Å": 3.11}, "Ta": {"count": 7, "shortest_Å": 2.91, "mean_Å": 3.27}}, "charge_e": 1.88, "volume_Å³": 12.9, "moment_μB": 0.0}, "jump_Å": 2.23, "neighbours_left_behind": 8, "other_atoms_that_moved_over_1_Å": ["Ta 1.9", "Si 1.7"], "band": [[0.0, 0.0], [0.1, 0.43], [0.2, 1.06], [0.3, 1.44], [0.8, 2.16], [1.4, 3.19], [1.9, 3.49], [2.3, 3.19], [2.3, 3.03], [2.3, 3.1], [2.2, 3.14]], "band's_warnings": ["neb_end_point"], "other_bands'_tops_eV": ["3.80", "4.28 (unfinished)", "4.69 (unfinished)", "4.73 (unfinished)", "6.22 (unfinished)", "6.40 (unfinished)"], "moved_with_spin": false, "rise_in_the_cell's_pressure_from_start_to_top_GPa": 0.26}}, {"cell": 3, "doubts": ["Some of these results are doubtful; see the notes after them."], "solution_energy_eV": {"r²SCAN": -1.85, "PBEsol": -2.36, "RPBE": -1.7}, "barrier_eV": {"r²SCAN": 4.23, "PBEsol": 3.99, "RPBE": 3.77}, "top_over_the_element_eV": {"r²SCAN": 2.38, "PBEsol": 1.63, "RPBE": 2.08}, "end_over_start_eV": {"r²SCAN": 1.11, "PBEsol": 0.92, "RPBE": 1.16}, "log10_of_the_hop's_rate_per_s": {"100 °C": {"r²SCAN": -44.2, "PBEsol": -41.0, "RPBE": -38.1, "spread": 6.1}, "400 °C": {"r²SCAN": -18.5, "PBEsol": -16.7, "RPBE": -15.1, "spread": 3.4}}, "in_r²SCAN": {"start's_distance_from_the_void_Å": 1.7, "at_the_start": {"neighbours": {"N": {"count": 5, "shortest_Å": 2.13, "mean_Å": 2.3}, "Si": {"count": 2, "shortest_Å": 3.36, "mean_Å": 3.4}, "Ta": {"count": 10, "shortest_Å": 3.03, "mean_Å": 3.47}}, "charge_e": 1.96, "volume_Å³": 13.0, "moment_μB": 0.0}, "host_atoms_displaced_over_1_Å_at_the_start": {"N": 2, "Ta": 1}, "rise_in_the_cell's_pressure_on_insertion_GPa": 2.31, "estimated_change_at_a_relaxed_volume_eV": {"solution_energy": -0.14, "barrier": -0.1}, "at_the_top": {"neighbours": {"N": {"count": 5, "shortest_Å": 2.24, "mean_Å": 2.37}, "Ta": {"count": 9, "shortest_Å": 3.14, "mean_Å": 3.51}}, "charge_e": 2.03, "volume_Å³": 14.0, "moment_μB": 0.0, "atoms_near": "N 2.09 0.80 0.08; N 0.43 -0.32 2.23; N -1.38 -1.62 -0.86; N 1.49 -1.94 -0.32; N -0.69 1.05 -2.24; N -1.71 1.78 1.93; Ta 0.16 -2.83 -1.37; Ta 2.22 0.92 2.08; N 0.25 -1.46 -2.87; Ta -1.68 -0.68 -2.76; Ta -3.07 1.08 0.62; Ta 3.21 -0.78 -0.35; Ta -0.67 0.85 3.39"}, "moving_most_across_the_top": "Ta, 4.0 Å from the guest", "at_the_end": {"neighbours": {"N": {"count": 7, "shortest_Å": 2.19, "mean_Å": 2.38}, "Si": {"count": 1, "shortest_Å": 3.19, "mean_Å": 3.19}, "Ta": {"count": 9, "shortest_Å": 3.03, "mean_Å": 3.25}}, "charge_e": 1.96, "volume_Å³": 12.1, "moment_μB": 0.0}, "jump_Å": 2.58, "neighbours_left_behind": 7, "other_atoms_that_moved_over_1_Å": ["Ta 2.9", "Ta 2.0", "N 1.4", "Ta 1.2", "Ta 1.1", "N 1.0"], "band": [[0.0, 0.0], [0.1, 1.09], [0.1, 0.86], [0.2, 1.44], [0.8, 3.23], [1.0, 4.1], [1.0, 2.79], [1.0, 1.51], [2.3, 1.89], [2.5, 1.99], [2.6, 1.12]], "other_bands'_tops_eV": ["6.04"], "proposed_paths_that_gave_no_band": 1, "moved_with_spin": false, "rise_in_the_cell's_pressure_from_start_to_top_GPa": 0.75}, "notes_on_the_results": {"doubts": ["The motion across the top is chiefly that of other atoms, so the barrier of the hopping atom's own step may differ."]}}, {"cell": 3, "solution_energy_eV": {"r²SCAN": -1.74, "PBEsol": -2.17, "RPBE": -1.57}, "barrier_eV": {"r²SCAN": 2.67, "PBEsol": 2.72, "RPBE": 2.56}, "top_over_the_element_eV": {"r²SCAN": 0.93, "PBEsol": 0.56}, "end_over_start_eV": {"r²SCAN": 1.53, "PBEsol": 1.7, "RPBE": 1.51}, "log10_of_the_hop's_rate_per_s": {"100 °C": {"r²SCAN": -23.1, "PBEsol": -23.9, "RPBE": -21.7, "spread": 2.2}, "400 °C": {"r²SCAN": -6.8, "PBEsol": -7.2, "RPBE": -6.0, "spread": 1.2}}, "in_r²SCAN": {"start's_distance_from_the_void_Å": 0.8, "at_the_start": {"neighbours": {"N": {"count": 5, "shortest_Å": 2.15, "mean_Å": 2.36}, "Si": {"count": 3, "shortest_Å": 2.93, "mean_Å": 3.12}, "Ta": {"count": 7, "shortest_Å": 3.25, "mean_Å": 3.58}}, "charge_e": 1.99, "volume_Å³": 13.9, "moment_μB": 0.0, "atoms_near": "N -0.73 -0.64 1.92; N -1.49 -0.32 -1.57; N 1.94 -0.33 1.15; N 0.95 2.27 0.70; N 1.05 -1.91 -1.45; Si 1.99 1.31 1.70; Si -0.83 2.92 -0.20; Ta -0.46 -1.47 -2.87; Ta 0.99 -0.95 2.98; Ta -1.77 1.69 -2.20; Si -2.05 0.05 2.69; Ta 1.88 -2.96 0.18; N 1.10 1.26 3.17; Si 2.46 -1.10 -2.38"}, "host_atoms_displaced_over_1_Å_at_the_start": {"N": 1, "Ta": 1}, "rise_in_the_cell's_pressure_on_insertion_GPa": 2.27, "estimated_change_at_a_relaxed_volume_eV": {"solution_energy": -0.13, "barrier": -0.01}, "at_the_top": {"neighbours": {"N": {"count": 6, "shortest_Å": 2.33, "mean_Å": 2.53}, "Si": {"count": 4, "shortest_Å": 2.89, "mean_Å": 2.98}, "Ta": {"count": 6, "shortest_Å": 3.32, "mean_Å": 3.54}}, "charge_e": 2.02, "volume_Å³": 13.9, "moment_μB": 0.0}, "moving_most_across_the_top": "Si, 6.1 Å from the guest", "at_the_end": {"neighbours": {"N": {"count": 6, "shortest_Å": 2.31, "mean_Å": 2.53}, "Si": {"count": 4, "shortest_Å": 2.88, "mean_Å": 2.99}, "Ta": {"count": 6, "shortest_Å": 3.35, "mean_Å": 3.58}}, "charge_e": 2.02, "volume_Å³": 14.0, "moment_μB": 0.0}, "jump_Å": 2.22, "neighbours_left_behind": 8, "other_atoms_that_moved_over_1_Å": ["Ta 2.3", "Si 2.1", "N 1.2", "Ta 1.1"], "band": [[0.0, 0.0], [0.2, 0.59], [0.3, 1.43], [0.3, 1.81], [0.3, 2.03], [0.4, 2.04], [1.1, 2.4], [1.8, 2.52], [2.1, 2.66], [2.2, 2.44], [2.2, 1.58]], "other_bands'_tops_eV": ["3.53 (unfinished)"], "moved_with_spin": false, "rise_in_the_cell's_pressure_from_start_to_top_GPa": 0.13}}], "run_times": ["a search for paths on the learned potential PET-MAD-S 1.6 (113 atoms): 9,190 s on 16 vCPUs (AMD EPYC).", "r²SCAN relaxations and elastic bands in our DFT code, for a guest in a void, 15 runs (113 atoms): 28 to 162 s each on one H100.", "searches for saddles and their ends with a learned potential, and not DFT, 6 runs (113 atoms): 17 to 109 s each on one shared H100.", "a search for paths on the learned potential PET-MAD-S 1.6, 4 runs (113 atoms): 1,045 to 3,297 s each on 4 vCPUs (AMD EPYC).", "searches for lower electronic states, and single points in r²SCAN, PBEsol and RPBE, in our DFT code, 10 runs (112 to 113 atoms): 39 to 149 s each on one H100.", "r²SCAN relaxation of an element's crystal in our DFT code (2 atoms): 22 s on 8 vCPUs (AMD EPYC).", "PBEsol relaxation of an element's crystal in our DFT code (2 atoms): 14 s on 8 vCPUs (AMD EPYC).", "RPBE relaxation of an element's crystal in our DFT code (2 atoms): 13 s on 8 vCPUs (AMD EPYC).", "searches for lower electronic states, and single points in r²SCAN, PBEsol and RPBE, in our DFT code, 2 runs (112 atoms): 42 to 57 s each on one H200."]}